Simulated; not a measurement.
{"formula": "Ca3Mg2Cu4", "space_group": "C2/m", "property": "electric field gradients and quadrupole couplings", "method": {"name": "r²SCAN", "program": "dft", "known_error": "In our tests on 74 crystals, 83 quadrupole couplings of various elements lay typically 10% from the measured ones, and within 25% four times in five, though small ones can be far off."}, "notes": ["The gradients are for atoms at rest. Vzz is the tensor's principal value of largest size. A coupling is the size of eQVzz/h, for the isotope's tabulated quadrupole moment Q (Stone, IAEA, INDC(NDS)-0833, 2021). A site's number counts its element's sites in the structure's order."], "caution": "Some of these results are doubtful; see the notes after them.", "values": {"sites": {"Ca1": {"Vzz_1e21_V_per_m2": -2.55, "asymmetry": 0.34, "isotope": "43Ca", "quadrupole_coupling_size_MHz": 2.51, "highest_NQR_line_MHz": 0.532}, "Ca2": {"Vzz_1e21_V_per_m2": -1.33, "asymmetry": 0.83, "isotope": "43Ca", "quadrupole_coupling_size_MHz": 1.31, "highest_NQR_line_MHz": 0.26}, "Mg": {"Vzz_1e21_V_per_m2": 2.23, "asymmetry": 0.15, "isotope": "25Mg", "quadrupole_coupling_size_MHz": 10.7, "highest_NQR_line_MHz": 3.2}, "Cu1": {"Vzz_1e21_V_per_m2": -3.95, "asymmetry": 0.65, "Vzz_axis": "towards a neighbouring Cu", "isotope": "63Cu", "quadrupole_coupling_size_MHz": 21.0, "highest_NQR_line_MHz": 11.2}, "Cu2": {"Vzz_1e21_V_per_m2": 3.2, "asymmetry": 0.68, "Vzz_axis": "at 73° to its shortest bond (to Cu)", "isotope": "63Cu", "quadrupole_coupling_size_MHz": 17.0, "highest_NQR_line_MHz": 9.15}}}, "structure": {"cell": {"a": 10.59, "b": 4.287, "c": 8.778, "beta": 97.54}, "sites": [["Ca", "2a", 0, 0, 0], ["Ca", "4i", 0.3723, 0, 0.6199], ["Mg", "4i", 0.3233, 0, 0.2223], ["Cu", "4i", 0.0776, 0, 0.6196], ["Cu", "4i", 0.2646, 0, 0.9268]], "relaxed_in": "r²SCAN", "starting_structure": "a calculated one from the Alexandria database"}, "ground_state": {"method": "r²SCAN", "program": "dft", "energy_above_hull_meV_per_atom": 39, "magnetic_order": "none"}, "notes_on_the_results": {"notes": ["By Löwdin's projections, Cu1's d orbitals hold 9.81 electrons, and dxy + dx²−y² − (dxz + dyz)/2 − dz² is +0.01, with z along the axis of Vzz; Cu2's d orbitals hold 9.82 electrons, and dxy + dx²−y² − (dxz + dyz)/2 − dz² is 0.00, with z along the axis of Vzz. These counts move charge from anions to cations, so they compare only between sites with like neighbours, and to about 0.03 electron. A positive imbalance makes Vzz more positive, but uneven p orbitals, which aren't counted, often outweigh it.", "At Ca1, Ca2 and Mg, a coarser mesh of k-points may change the gradient by up to a quarter, or by 0.04 × 10²¹ V/m² where it is small.", "Where the asymmetry is near 1, Vzz's sign and axis say little."]}, "run_times": {"this_property": ["r²SCAN single point with electric field gradients, 2 runs (9 atoms): 24 s (1,080 k-points) and 53 s (2,240 k-points) on 16 vCPUs (AMD EPYC).", "r²SCAN single point (9 atoms, 480 k-points): 17 s on 16 vCPUs (AMD EPYC).", "Together these used 25 vCPU-minutes."]}}